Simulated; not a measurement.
{"formula": "BaAuGe", "space_group": "P6_3/mmc", "property": "Mössbauer parameters", "of": {"nucleus": "197Au"}, "method": {"name": "r²SCAN", "program": "dft", "known_error": "Those of linear gold(I) were 11 to 38% too small, and those of square-planar gold(III) up to 1.9 mm/s off, most of all where the measured one is near zero. These runs use the DFT code's usual PAW data, as the ground state did."}, "notes": ["The hyperfine field rests on the calculated magnetic order, leaves out its orbital and dipolar parts, which can be as large, and isn't given as a value. It has hardly been tested at this nucleus, and may be several times off.", "Spin–orbit coupling is left out, which can move the gradients at and beside Au. In our tests it moved some heavy elements' by next to nothing, and Bi's in Bi₂Se₃ by over half.", "The gradients are those of the magnetic state, whose order, uneven filling of the orbitals or slight distortion can give a site a gradient or an asymmetry that the structure's symmetry forbids.", "The line was fitted to shifts from −1.47 to +2.45 mm/s, so one outside that range may be further off."], "caution": "The crystal's structure or ground state is in some doubt; see the notes after the results.", "structure": {"cell": {"a": 4.463, "c": 9.82}, "sites": [["Ba", "2a", 0, 0, 0], ["Au", "2c", "1/3", "2/3", 0.25], ["Ge", "2d", "1/3", "2/3", 0.75]], "relaxed_in": "r²SCAN", "starting_structure": "a calculated one from the Alexandria database"}, "values": {"sites": {"Au": {"isomer_shift_mm_per_s": null, "quadrupole_splitting_mm_per_s": 3.26, "Vzz_1e21_V_per_m2": 30.7, "asymmetry": 0, "Vzz_axis": "along c", "contact_hyperfine_field_T": null}}}, "ground_state": {"method": "r²SCAN", "program": "dft", "energy_above_hull_meV_per_atom": 35, "magnetic_order": "ferromagnetic", "kind_of_order_is_decided_in_this_method": false}, "notes_on_the_results": {"notes": ["The parameters are for atoms at rest. Velocities are for the γ ray of 77.3 keV. The splitting has the sign of eQVzz, for the ground level's tabulated quadrupole moment Q of +547 mb (Stone, IAEA, INDC(NDS)-0833, 2021).", "At Au the isomer shift comes out as +4.60 mm/s.", "At Au the calculation gives a contact hyperfine field of −2.9 T, counted as positive along the crystal's net spin moment.", "By Löwdin's projections in the DFT code, Au's d orbitals hold 9.60 electrons, and dxy + dx²−y² − (dxz + dyz)/2 − dz² is −0.08, with z along the axis of Vzz. These counts move charge from anions to cations, so they compare only between sites with like neighbours, and to about 0.03 electron. A positive imbalance makes Vzz more positive, but uneven p orbitals, which aren't counted, often outweigh it.", "The isomer shift is against a source in Pt, from the density at the nucleus by a straight line that is fitted to the measured shifts of 12 sites. It misses those by nearly a fifth of their range, so the shift isn't given as a value.", "The remaining notes are on the crystal's structure and ground state.", "The magnetic order is undecided, since the lowest states are too close to rank with confidence. DFT often gives a metal weak moments that the real one lacks, so this one's may not be real."]}, "run_times": {"this_property": ["r²SCAN single point with electric field gradients, 3 runs (6 atoms, 2,916 k-points, spin-polarised): 76 s to 6.9 min each on 4 vCPUs (Intel Xeon), summing to 12 min.", "r²SCAN search for the lowest filling of the orbitals with electric field gradients (6 atoms, 2,916 k-points, spin-polarised): 3.3 min on 4 vCPUs (Intel Xeon).", "r²SCAN single point with electric field gradients on a coarser k-mesh as a check, 3 runs (6 atoms, 1,372 k-points, spin-polarised): 64 s to 1.8 min each on 4 vCPUs (Intel Xeon), summing to 4.1 min.", "r²SCAN search for the lowest filling of the orbitals with electric field gradients on a coarser k-mesh as a check (6 atoms, 1,372 k-points, spin-polarised): 2.2 min on 4 vCPUs (Intel Xeon).", "r²SCAN single point (6 atoms, 605 k-points, spin-polarised): 55 s on 4 vCPUs (Intel Xeon).", "Together these used 91 vCPU-minutes."]}}